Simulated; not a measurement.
{"formula": "B2CS", "space_group": "I-42d", "property": "surface energy and band edges", "of": {"face": "(1 0 1)", "terminations": ["half a plane of S, with B at 0.46 Å beneath it as cut", "half a plane of S, with B at 0.70 Å beneath it as cut"]}, "method": {"name": "r²SCAN on a slab, with HSE06 for the band edges that are marked so", "program": "dft", "known_error": "We haven't tested such a face's values against measurement."}, "notes": ["The surface stress is rough: in our test on one face of a metal, it went from 0.8 to 1.9 N/m with the mesh and the thickness.", "The cut leaves half of one plane on each side, and a face that ends in a whole plane can have very different values.", "The cut breaks 15.7 B–S (1.96 Å) and 5.2 B–C (1.65 Å) bonds per nm², for the two new faces together.", "The slab's two sides differ, so its energy and stress are their means, and any pair of numbers is in the order of the terminations.", "The slab is bare and stoichiometric. A learned potential (PET-OMat) chose its cut and starting positions, from which r²SCAN relaxed it, with its middle held. A reconstruction may have been missed.", "The remaining notes are on the crystal's structure and ground state.", "The gap in r²SCAN is typically 20 to 30% too narrow, by our tests."], "caution": "Some of these results are doubtful; see the notes after them.", "values": {"mean_surface_energy_J_per_m2": 1.93, "ionisation_energy_eV": null, "electron_affinity_eV": null, "mean_tensile_surface_stress_averaged_over_directions_N_per_m": 1.7, "outer_atoms_move_out_from_slab_middle_A": [{"S": 0.08}, {"S": 0.23}]}, "structure": {"cell": {"a": 4.149, "c": 8.201}, "sites": [["B", "8d", 0.1853, 0.25, 0.125], ["C", "4a", 0, 0, 0], ["S", "4b", 0, 0, 0.5]], "relaxed_in": "r²SCAN", "starting_structure": "a calculated one from the Alexandria database", "slab": {"atoms": 80, "thickness_A": 18.5, "surface_cell": {"a": 5.04, "b": 7.74, "gamma": 102.1}}}, "ground_state": {"method": "r²SCAN", "program": "dft", "energy_above_hull_meV_per_atom": 75, "magnetic_order": "none"}, "notes_on_the_results": {"notes": ["Once relaxed, the slab seems to have an electric field inside, which tilts its levels from one face to the other. So its levels are unreliable, and aren't given as values.", "Relaxing moves B atoms by up to 1.0 Å, so the values are of a face that has rearranged, and may no longer end as it was cut.", "The slab has no gap, because its faces have states of their own or charge passes between them. Moments or a larger reconstruction could open a gap and lower the energy.", "The surface stress isn't converged with thickness: a thinner slab gives 0.8 N/m.", "Another cut of this face, which the learned potential puts about as low or lower, wasn't calculated to the end or failed a check."]}, "run_times": {"this_property": ["The learned potential PET-OMat, first guess at the structure, which DFT may not use (8 atoms): 8 s on 4 vCPUs (Intel Xeon).", "The learned potential PET-OMat, screening and relaxations of candidate slabs, 4 runs (at most 128 atoms): from 55 s (1 face) to 12 min (13 faces) on 16 vCPUs (AMD EPYC), summing to 18 min.", "r²SCAN relaxation in a fixed cell, 2 runs (cell with vacuum): 44 s (32 atoms, 16 k-points, 6 steps) and 1.9 min (56 atoms, 8 k-points, 8 steps) on 4 vCPUs (Intel Xeon).", "r²SCAN relaxation in a fixed cell, 6 runs (cell with vacuum): from 21 s (48 atoms, 16 k-points, 4 steps) to 92 s (80 atoms, 40 k-points, 10 steps) on 16 vCPUs, summing to 5.5 min.", "r²SCAN single point, 12 runs: from 3 s (8 atoms, 144 k-points) to 3.4 min (56 atoms, 70 k-points, cell with vacuum) on 4 vCPUs, summing to 10 min.", "r²SCAN single point, 15 runs: from 8 s (48 atoms, 12 k-points, cell with vacuum) to 3.4 min (88 atoms, 70 k-points, cell with vacuum) on 16 vCPUs, summing to 15 min.", "r²SCAN single point with band energies, 2 runs (cell with vacuum): 32 s (48 atoms, 16 k-points, bands at 38 k-points) and 1.9 min (88 atoms, 70 k-points, bands at 21 k-points) on 16 vCPUs (AMD EPYC).", "r²SCAN single point with band energies, 2 runs (8 atoms, bands at 1 k-point): 3 s (147 k-points) and 3 s (5×5×5 k-mesh) on 4 vCPUs (Intel Xeon).", "HSE06 single point with band energies (8 atoms, 147 k-points, bands at 1 k-point): 6 s on 16 vCPUs (AMD EPYC).", "HSE06 single point, 3 runs (cell with vacuum): from 26 s (32 atoms, 9 k-points) to 60 s (56 atoms, 10 k-points) on 16 vCPUs, summing to 2.3 min.", "Together these used 13 vCPU-hours.", "These runs were for 6 cuts of its faces together."]}}